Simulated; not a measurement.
{"formula": "Ba2NdSbO6", "space_group": "R-3", "property": "point defect", "of": {"defect": "Sb on Nd's site"}, "method": {"name": "HSE06 supercell at one k-point, with the atoms held where r²SCAN left them after a search in PBEsol, and corrected for its size", "program": "VASP 6.6.1, with our DFT code for the band gap and the permittivities, and pydefect 0.10.1 for the correction"}, "notes": ["Charges from +2 to −4 were calculated, in a supercell of 60 atoms whose images lie 10.5 Å apart. There, at one mean-value k-point, away from Γ, VASP relaxed 24 defect structures with PBEsol, and then, with r²SCAN, the best at each charge that the defect held. A relaxation stops, often at its first step in the second functional, once it is predicted to gain under 4 meV more in the first or 8 meV in the second, and that gain is counted. One that runs out of steps may have up to 50 meV left. The size correction (after Kumagai and Oba) uses a static permittivity of 21 to 26 by axis.", "Only the nearest neighbours are listed, so longer bonds may be left out.", "The remaining notes are on the crystal's structure and ground state.", "Nd is calculated as trivalent, with its 4f electrons held in the core, so their moment and levels are left out. Its PAW file is pslibrary's, regenerated with an added f projector that was set by agreement with VASP.", "The gap in r²SCAN is usually too narrow, but the 4f levels that are left out, above all Pr's and Tb's, can really lie inside a wide gap, and make the real one narrower still.", "The ground state's values with spin–orbit coupling are our DFT code's without it, plus the changes that VASP finds in r²SCAN, since our DFT code can't add it with our PAW files that hold 4f electrons in the core."], "caution": "Some of these results are doubtful; see the notes after them.", "structure": {"cell": {"a": 6.087, "c": 14.798}, "sites": [["Ba", "6c", 0, 0, 0.251], ["Nd", "3a", 0, 0, 0], ["Sb", "3b", 0, 0, 0.5], ["O", "18f", 0.0273, 0.4727, 0.2443]], "relaxed_in": "r²SCAN", "starting_structure": "a calculated one from the Materials Project"}, "values": {"host_band_gap_eV": 5.73, "stable_charges": [2, 0, -2, -4], "transition_levels": [{"charges": "+2/0", "above_valence_band_eV": 2.87, "below_conduction_band_eV": 2.86}, {"charges": "0/-2", "above_valence_band_eV": 4.36, "below_conduction_band_eV": 1.36}, {"charges": "-2/-4", "above_valence_band_eV": 4.43, "below_conduction_band_eV": 1.3}]}, "ground_state": {"method": "r²SCAN", "program": "our DFT code", "energy_above_hull_meV_per_atom": 0, "magnetic_order_without_4f_moments": "none"}, "notes_on_the_results": {"notes": ["VASP then ran HSE06 on seven of the defect's structures and on the perfect cell, with the atoms held. Those are the states that were stable in r²SCAN or might become so, and the hybrid hasn't tested any other charge. The valence-band top is the perfect cell's highest level, moved by r²SCAN's step from its k-point to the true top, and the gap of 5.7 eV is HSE06's by our DFT code. These values leave out spin–orbit coupling, which hardly changes the ground state's gap. The 4f electrons of Nd are held in the core, so any band edge, level or trapping that they would bring is left out.", "As the Fermi level rises through the gap, the defect's charge goes from +2 to 0, then −2, then −4. (+2/0) lies 2.87 eV above the valence-band top and 2.86 eV below the conduction-band bottom. It takes more than one electron at once (negative U), and there the charge +1 lies 0.52 eV higher. (0/−2) lies 4.36 eV above the valence-band top and 1.36 eV below the conduction-band bottom. It takes more than one electron at once (negative U), and there the charge −1 lies 0.51 eV higher. (−2/−4) lies 4.43 eV above the valence-band top and 1.30 eV below the conduction-band bottom. It takes more than one electron at once (negative U), and there the charge −3 lies 0.59 eV higher.", "Counting from the valence-band top, the study from r²SCAN's energies, in the same gap, has (+2/0) at 2.95 eV; (0/−2) at 4.52 eV; (−2/−4) at 4.56 eV.", "At a charge of +2, it has 6 O at 2.04 Å, where Nd had 6 O at 2.33 Å. At a charge of 0, it has 6 O at 2.24 to 2.31 Å, where Nd had 6 O at 2.33 Å. At a charge of −2, it has 6 O at 1.91 to 2.45 Å, where Nd had 6 O at 2.33 Å. At a charge of −4, it has 5 O at 1.94 to 2.41 Å, where Nd had 6 O at 2.33 Å (of which 1 O is now 2.55 Å away), and 2 O atoms have moved 0.6 to 0.7 Å off their sites.", "At a charge of −4 at least one starting structure didn't settle, or rearranged the whole cell, and is left out.", "HSE06 often makes so wide a gap too narrow, by a few tenths of an eV or, in the widest, by over 2 eV, so levels may lie further from one edge or both than is given, and one just inside the true gap may be missed."], "on_the_method": {"known_error": "This sort of defect wasn't checked systematically, but donors' levels deeper than 0.1 eV were 0.3 eV from measured ones on average, and anion vacancies' 0.5 eV."}}, "run_times": {"this_property": ["Our DFT code, r²SCAN single point (10 atoms, 4×4×4 k-mesh): 4 s on 4 vCPUs (AMD EPYC).", "Our DFT code, HSE06 single point with band energies (10 atoms, 3×3×3 k-mesh, bands at 1 k-point): 17 s on 16 vCPUs (Intel Xeon).", "Our DFT code, r²SCAN single point with band energies (10 atoms, 5×5×5 k-mesh, bands at 4 k-points): 8 s on 4 vCPUs (Intel Xeon).", "Our DFT code, r²SCAN DFPT Γ-point phonons, permittivity and Born charges with their ground state (10 atoms, 4×4×4 k-mesh, 4×4×4 k-mesh for the field's response in a reduced basis, 8×8×8 k-mesh for the sum of the electric susceptibility): 2.8 min on 16 vCPUs (AMD EPYC).", "pydefect, finite-size charge corrections, 32 runs: 1 to 3 s each on 4 vCPUs (AMD EPYC), summing to 69 s.", "Its runs, timed or not, include those on the perfect crystal, and the semilocal search for the defect's structures."]}}